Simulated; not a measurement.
{"formula": "Ba3Au4In4", "space_group": "I-43m", "property": "optical response and colour of a metal", "method": {"name": "r²SCAN", "program": "dft", "known_error": "In our tests on 21 metals, its reflectance near 633 nm missed the measured one by 4 percentage points in the median, but by 19 to 28 in copper, TiN and AuAl₂, and in an earlier test by 38 in VN."}, "notes": ["The spectrum is that of independent particles, without local fields or spin–orbit coupling. The free electrons' damping isn't calculated, but taken as 0.1 eV. The transitions between bands are smeared by 0.1 eV, and their lifetimes, which would smooth peaks and dips, are left out.", "A reflectance is a flat surface's at normal incidence, and the colour is that of its mirror reflection in daylight. They and ε are means over polarisations. The film is free-standing and has that mean ε, and the sunlight is AM1.5G. The sphere is far smaller than the wavelength, and a value for a range is a mean over photon energy. The dip is the lowest clear local minimum from 390 to 750 nm, and its place is only rough.", "r²SCAN puts the filled d bands of Au too high, so any transitions from them begin too low, in a true metal by some tenths of an eV.", "The lowest plasmon is taken as the first energy at which ε₁ rises through zero with an ε₂ under 2, or under 5 if that zero is sharp. The strongest peak of energy loss can lie far higher. Over 8 eV ε₁ often grazes zero, so the plasmon can be many eV wide, and another zero could have counted. Its energy hasn't been tested against measurement."], "values": {"unscreened_plasma_energy_of_free_electrons_eV": 2.88, "lowest_plasmon_eV": 9.37, "interband_onset_eV": null, "reflectance_percent": {"450 nm": 54, "550 nm": 53, "633 nm": 46, "650 nm": 46}, "permittivity_at_633_nm": {"ε1": 2.1, "ε2": 14}, "dip_in_reflectance": {"wavelength_nm": 650, "reflectance_percent": 46}, "interband_ε2": {"0.5 eV": 55, "0.75 eV": 56, "1 eV": 29, "1.25 eV": 17, "1.5 eV": 14, "2 eV": 15, "3 eV": 7.7, "5 eV": 4.5}, "colour_CIELAB": {"L*": 78, "a*": -6, "b*": -3, "C*": 7}, "sunlight_absorbed_by_an_opaque_piece_percent": 42, "daylight_through_a_10_nm_film_percent": 26, "absorption_of_a_small_sphere_in_water_um2_per_um3": {"400 to 700 nm": 22, "700 to 1350 nm": 8.1}, "mean_interband_ε2_from_800_to_2500_nm": 33}, "structure": {"cell": {"a": 8.666}, "sites": [["Ba", "6b", 0, 0.5, 0.5], ["Au", "8c", 0.1787, 0.1787, 0.1787], ["In", "8c", 0.3573, 0.3573, 0.3573]], "relaxed_in": "r²SCAN", "starting_structure": "a calculated one from the Alexandria database"}, "ground_state": {"method": "r²SCAN", "program": "dft", "energy_above_hull_meV_per_atom": 82, "magnetic_order": "none"}, "notes_on_the_results": {"notes": ["The mean ε₁ first rises through zero at 1.76 eV, but with an ε₂ of 14 that is too damped to count as a plasmon. The lowest zero that is sharp, or has little loss, is the plasmon at 9.37 eV.", "Up to 8 eV, the mean ε₂ of the transitions between bands has a local peak of 18 at 2.2 eV. It is already over 1 at 0.3 eV, the lowest energy that is looked at, so no onset is given. A clear window, in which it stays under 1 just above the plasmon, is looked for only where the plasmon lies under 5 eV.", "The absorption of a small sphere of it in water has no strong, clear peak between 0.5 and 5 eV, but rises to 110 μm² per μm³ by 5 eV. The sphere's plasmon needs ε₁ near −3.5 and a small ε₂.", "The remaining notes are on the crystal's structure and ground state.", "Another structure of this formula, one from Alexandria in space group Immm, lies 68 meV per atom below the crystal."]}, "run_times": {"this_property": ["r²SCAN single point with independent-particle optics (11 atoms, 6×6×6 k-mesh, 183 bands, k·p interpolation between the k-points): 2.2 min on 4 vCPUs (Intel Xeon)."]}}